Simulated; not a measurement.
{"formula": "Mg(BF4)2", "space_group": "C2/c", "property": "electric field gradients and quadrupole couplings", "method": {"name": "r²SCAN+rVV10", "program": "dft", "known_error": "In our tests on 74 crystals, 83 quadrupole couplings of various elements lay typically 10% from the measured ones, and within 25% four times in five, though small ones can be far off."}, "notes": ["The gradients are for atoms at rest. Vzz is the tensor's principal value of largest size. A coupling is the size of eQVzz/h, for the isotope's tabulated quadrupole moment Q (Stone, IAEA, INDC(NDS)-0833, 2021). A site's number counts its element's sites in the structure's order.", "The remaining notes are on the crystal's structure and ground state.", "The gap of a halide in r²SCAN+rVV10 is typically 25 to 35% too narrow, by our tests."], "caution": "Some of these results are doubtful; see the notes after them.", "values": {"sites": {"Mg": {"Vzz_1e21_V_per_m2": 0.87, "asymmetry": 0.81, "isotope": "25Mg", "quadrupole_coupling_size_MHz": 4.2, "highest_NQR_line_MHz": 1.15}, "B": {"Vzz_1e21_V_per_m2": -0.83, "asymmetry": 0.07, "Vzz_axis": "towards a neighbouring F", "isotope": "11B", "quadrupole_coupling_size_MHz": 0.813, "highest_NQR_line_MHz": 0.407}, "F1": {"Vzz_1e21_V_per_m2": 13.4, "asymmetry": 0.29}, "F2": {"Vzz_1e21_V_per_m2": 15.7, "asymmetry": 0.11}, "F3": {"Vzz_1e21_V_per_m2": 13.6, "asymmetry": 0.31}, "F4": {"Vzz_1e21_V_per_m2": 15.0, "asymmetry": 0.08}}}, "structure": {"cell": {"a": 12, "b": 6.31, "c": 8.956, "beta": 130.81}, "sites": [["Mg", "4e", 0, -0.006, 0.25], ["B", "8f", 0.0912, 0.2531, 0.5366], ["F", "8f", 0.0532, 0.2314, 0.1507], ["F", "8f", 0.0832, 0.2154, 0.6865], ["F", "8f", 0.1657, 0.0783, 0.533], ["F", "8f", 0.1531, 0.4409, 0.5605]], "relaxed_in": "r²SCAN+rVV10", "starting_structure": "a calculated one from the Alexandria database"}, "ground_state": {"method": "r²SCAN+rVV10", "program": "dft", "energy_above_hull_meV_per_atom": 65, "magnetic_order": "none"}, "notes_on_the_results": {"notes": ["Among the atoms of B, Vzz lies along 2 different directions.", "By Löwdin's projections, B's p orbital along the axis of Vzz holds 0.53 electrons, and the two across it 0.50 each on average. These counts move charge from anions to cations, so they compare only between sites with like neighbours, and to about 0.03 electron. In our tests an imbalance of under 0.2 electron followed the gradient poorly.", "Where the asymmetry is near 1, Vzz's sign and axis say little.", "The remaining notes are on the crystal's structure and ground state.", "The crystal's relaxation moved far from the starting structure.", "The crystal lies 65 meV per atom above another structure of this formula, one built by analogy with a form of BaB₂F₈, in space group P-3m1."]}, "run_times": {"this_property": ["r²SCAN+rVV10 single point with electric field gradients (22 atoms, 160 k-points): 11 s on 16 vCPUs (AMD EPYC).", "r²SCAN+rVV10 single point (22 atoms, 160 k-points): 14 s on 16 vCPUs (AMD EPYC).", "Together these used 6.7 vCPU-minutes."]}}